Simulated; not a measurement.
{"formula": "TiSe3", "space_group": "P2_1/m", "property": "spin–orbit splittings at the band edges", "method": {"name": "r²SCAN with spin–orbit coupling", "program": "dft", "known_error": "In our tests on 11 semiconductors with no atom heavier than tellurium, r²SCAN's split-off energies were typically 5% under the measured ones (in Carrier and Wei, arXiv:cond-mat/0403409), while its gaps are usually too narrow, and its spin splittings have had only one test against measurement (Sakano et al., arXiv:1205.3005)."}, "notes": ["The bands, and so the gap, were made self-consistent with spin–orbit coupling, with no atom moved.", "The crystal has an inversion, which with time reversal keeps every level twofold, so no band's spins are split.", "Coordinates of k are in the reciprocal axes of the conventional cell."], "caution": "The crystal's structure or ground state is in some doubt; see the notes after the results.", "values": {"r²SCAN_gap_without_the_coupling_eV": 0.18, "r²SCAN_gap_with_the_coupling_eV": 0.14, "valence_top_at": "Γ", "conduction_bottom_at": "zone-boundary point k = (0.5, 0, 0)", "valence_spin_splitting_meV": 0, "valence_spin_splitting_coefficient_α_eV_Å": 0, "conduction_spin_splitting_meV": 0, "conduction_spin_splitting_coefficient_α_eV_Å": 0}, "structure": {"cell": {"a": 5.328, "b": 3.551, "c": 9.279, "beta": 97.82}, "sites": [["Ti", "2e", 0.2144, 0.25, 0.3443], ["Se", "2e", 0.0465, 0.25, 0.8203], ["Se", "2e", 0.6132, 0.25, 0.8277], ["Se", "2e", 0.7371, 0.25, 0.4504]], "relaxed_in": "r²SCAN+rVV10", "starting_structure": "a calculated one from the Alexandria database"}, "ground_state": {"method": "r²SCAN+rVV10", "program": "dft", "energy_above_hull_meV_per_atom": 11, "magnetic_order": "none"}, "notes_on_the_results": {"notes": ["Without the coupling, neither edge is a threefold level that lies clear of the other bands, so no split-off energy is given.", "The remaining notes are on the crystal's structure and ground state.", "In r²SCAN+rVV10, a gap as narrow as this crystal's is often half the real one, or less."]}, "run_times": {"this_property": ["r²SCAN single point, 2 runs (8 atoms): 6 s (60 k-points) and 11 s (224 k-points) on 4 vCPUs (AMD EPYC).", "r²SCAN single point with band energies (8 atoms, 140 k-points, bands at 190 k-points): 7 s on 16 vCPUs (AMD EPYC).", "r²SCAN single point with band energies (8 atoms, 140 k-points, bands at 28 k-points): 13 s on 4 vCPUs (AMD EPYC).", "r²SCAN+SOC single point with band energies (8 atoms, 80 k-points, with a search for the band edges): 2.0 min on 16 vCPUs (AMD EPYC).", "Together these used 35 vCPU-minutes."]}}